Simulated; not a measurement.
{"formula": "LiCa3SbO6", "space_group": "R-3c", "property": "electric field gradients and quadrupole couplings", "method": {"name": "r²SCAN", "program": "dft", "known_error": "In our tests on 74 crystals, 83 quadrupole couplings of various elements lay typically 10% from the measured ones, and within 25% four times in five, though small ones can be far off."}, "notes": ["The gradients are for atoms at rest. Vzz is the tensor's principal value of largest size. A coupling is the size of eQVzz/h, for the isotope's tabulated quadrupole moment Q (Stone, IAEA, INDC(NDS)-0833, 2021).", "Spin–orbit coupling is left out, which can move the gradients at and beside Sb. In our tests it moved some heavy elements' by next to nothing, and Bi's in Bi₂Se₃ by over half.", "The remaining notes are on the crystal's structure and ground state.", "The gap in r²SCAN is typically 20 to 30% too narrow, by our tests."], "values": {"sites": {"Li": {"Vzz_1e21_V_per_m2": 0.036, "asymmetry": 0.0, "isotope": "7Li", "quadrupole_coupling_size_MHz": 0.035, "highest_NQR_line_MHz": 0.017}, "Ca": {"Vzz_1e21_V_per_m2": -1.35, "asymmetry": 0.74, "isotope": "43Ca", "quadrupole_coupling_size_MHz": 1.33, "highest_NQR_line_MHz": 0.269}, "Sb": {"Vzz_1e21_V_per_m2": -0.135, "asymmetry": 0.0, "Vzz_axis": "along c", "isotope": "121Sb", "quadrupole_coupling_size_MHz": 1.78, "highest_NQR_line_MHz": 0.533}, "O": {"Vzz_1e21_V_per_m2": 6.22, "asymmetry": 0.15, "isotope": "17O", "quadrupole_coupling_size_MHz": 3.85, "highest_NQR_line_MHz": 1.15}}}, "structure": {"cell": {"a": 9.388, "c": 10.825}, "sites": [["Li", "6a", 0, 0, 0.25], ["Ca", "18e", 0.3455, 0, 0.25], ["Sb", "6b", 0, 0, 0], ["O", "36f", 0.0335, 0.1865, 0.3945]], "relaxed_in": "r²SCAN", "starting_structure": "a calculated one from the Materials Cloud three-dimensional crystals database, as copied in the data set Massive Atomic Diversity"}, "ground_state": {"method": "r²SCAN", "program": "dft", "energy_above_hull_meV_per_atom": 0, "magnetic_order": "none"}, "notes_on_the_results": {"notes": ["By Löwdin's projections, Sb's p orbital along the axis of Vzz holds 0.64 electrons, and the two across it 0.62 each on average. These counts move charge from anions to cations, so they compare only between sites with like neighbours, and to about 0.03 electron. So small an imbalance says little about the gradient."]}, "run_times": {"this_property": ["r²SCAN single point with electric field gradients (22 atoms, 128 k-points): 9 s on 4 vCPUs (AMD EPYC).", "r²SCAN single point (22 atoms, 128 k-points): 13 s on 4 vCPUs (AMD EPYC).", "Together these used 88 vCPU-seconds."]}}